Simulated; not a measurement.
{"formula": "Ca3As2P", "space_group": "P-62m", "property": "dielectric response", "method": {"name": "r²SCAN perturbation theory for the field, and r²SCAN+rVV10 finite displacements for the vibrations, at 0 K", "program": "dft", "known_error": "In our tests against measurements, in r²SCAN, electronic permittivities of main-group and closed-shell compounds were typically 4% too high (65 crystals), and static ones under 20 were 4% off (85, mostly measured at room temperature)."}, "notes": ["The indices and the reflectance, at normal incidence, hold well below the gap and above the vibrations, and the polarisability is by Clausius and Mossotti's relation. A single permittivity is a mean over directions, and the single index and the reflectance follow from the mean electronic permittivity. The principal indices are listed lowest first, and the birefringence is their spread.", "Tensors have x along a and y in the plane of a and b, and a Born tensor is that of the atom at its site's listed position, with a row for each direction of the field. An element's sites are numbered in the structure's order.", "The listed frequencies are harmonic, at Γ and transverse, with each degenerate set given once. Stability away from Γ wasn't calculated.", "The static permittivity is for a cell that keeps its shape, so it leaves out any part from a piezoelectric strain."], "caution": "Some of these results are doubtful; see the notes after them.", "structure": {"cell": {"a": 7.751, "c": 5.824}, "sites": [["Ca", "3f", 0.3063, 0, 0], ["Ca", "3g", 0.6519, 0, 0.5], ["As", "4h", "1/3", "2/3", 0.2181], ["P", "2e", 0, 0, 0.3051]], "relaxed_in": "r²SCAN+rVV10", "starting_structure": "a calculated one, made by putting other elements into a structure from the Materials Project or the Crystallography Open Database and relaxing it with the learned potential PET-OMat"}, "values": {"static_permittivity": 12.6, "electronic_permittivity": 8.49, "ionic_permittivity": 4.14, "refractive_index": 2.91, "principal_refractive_indices": [2.508, 2.508, 3.588], "birefringence": 1.08, "reflectance_below_the_gap": 0.239, "electronic_polarisability_Å3_per_formula_unit": 25.8, "static_permittivity_tensor": [[9.87, 0, 0], [0, 9.87, 0], [0, 0, 18.1]], "electronic_permittivity_tensor": [[6.29, 0, 0], [0, 6.29, 0], [0, 0, 12.9]], "born_charges_e": [{"site": "Ca1", "mean": 1.96, "tensor": [[2.09, 0, 0], [0, 2.04, 0], [0, 0, 1.75]]}, {"site": "Ca2", "mean": 2.16, "tensor": [[2.04, 0, 0], [0, 2.13, 0], [0, 0, 2.31]]}, {"site": "As", "mean": -2.03, "tensor": [[-2.04, 0.01, 0], [-0.01, -2.04, 0], [0, 0, -2.02]]}, {"site": "P", "mean": -2.12, "tensor": [[-2.16, 0, 0], [0, -2.16, 0], [0, 0, -2.05]]}], "infrared_active_frequencies_cm-1": [125, 125, 154, 187, 194, 209, 218, 234, 251], "permittivity_that_each_adds": [0.0, 0.25, 0.1, 0.08, 1.51, 0.4, 0.63, 0.0, 1.17], "other_optical_frequencies_cm-1": [95, 114, 124, 141, 157, 165, 177, 209, 226, 229, 239, 242, 411], "highest_polar_longitudinal_frequency_cm-1": 297}, "ground_state": {"method": "r²SCAN+rVV10", "program": "dft", "energy_above_hull_meV_per_atom": 0, "magnetic_order": "none"}, "notes_on_the_results": {"notes": ["The least direct gap is only 1.34 eV in r²SCAN+rVV10, whose gaps are usually too narrow, so the electronic permittivity and the figures that grow with it may be too large. In our tests r²SCAN's ε∞ was 7% above measurement in GaAs, but 29% in Cu₂O, whose band edge has d states.", "Of the 4.14 that the ions add to the mean permittivity, 1.51 comes from the vibration at 194 cm⁻¹ (kinetic energy 46% P and 46% Ca), 1.17 from that at 251 cm⁻¹ (64% P and 36% Ca) and 0.63 from that at 218 cm⁻¹ (77% Ca and 23% As). The lowest vibration that adds 0.1 or more is at 125 cm⁻¹ (42% As, 41% P and 17% Ca), and adds 0.25. The polar vibrations' mean frequency, weighted by what each adds and taken over inverse squares, is 200 cm⁻¹.", "The lowest optical vibration's kinetic energy is 100% As, and the highest one's 98% P.", "With so narrow a gap the electronic permittivity can be far off.", "The remaining notes are on the crystal's structure and ground state.", "In r²SCAN+rVV10, a gap as narrow as this crystal's is often half the real one, or less."]}, "run_times": {"this_property": ["r²SCAN+rVV10 finite-difference Γ-point phonons with their ground state (12 atoms, 96 k-points): 50 s on 16 vCPUs (AMD EPYC).", "r²SCAN DFPT permittivity and Born charges with their ground state (12 atoms, 96 k-points, 1,400-point k-mesh for the density and further k-points of its own for the field's response): 3.0 min on 16 vCPUs (AMD EPYC).", "Together these used 61 vCPU-minutes."]}}